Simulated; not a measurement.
{"fragment": "CH3N(CH3)CH2C(CH2)O", "formula": "C5H10NO", "face": "δ-Ni₂Si(100)", "about": "Part of a network of reactions for the thermal atomic layer deposition of Ni2Si on itself. The slab was cut from the crystal at rev-vdW-DF2's lattice (a = 5.016, b = 3.715, c = 7.040 Å), and is 6.9 Å thick, with its lowest 44% of atoms held and Ni outermost. In rev-vdW-DF2 it had the lowest surface energy, by only 1 to 3%, of 57 endings of 9 low-index faces that aren't polar, each in its smallest cell, at chemical potentials midway between those of the film's equilibria with its two neighbouring solids. In rev-vdW-DF2's tests of this slab with Cl, CO and an adatom, a finer k-mesh than the energies' moved an energy of adsorption by up to 0.007 eV (0.5%), a wider cell (where the site was the same) by 0.009 eV (0.7%), and more held layers by 0.07 eV (5.0%), where the percentages are of those energies' mean size. The film is taken to be this form of the crystal, though it may grow in another, or be amorphous.", "method": "Plane-wave PAW DFT. rev-vdW-DF2 made the structures and vibrations, from starts that learned potentials proposed, and r²SCAN+rVV10, optB88-vdW and RPBE are single points on those structures. optB88-vdW is close kin to rev-vdW-DF2, so their agreement shows little, and RPBE has no dispersion, so it binds large fragments too weakly. A star marks what is adsorbed. Each fragment is alone in its cell on a clean face, where a film that grows is crowded and rough. Energies are electronic, with no zero-point energy unless they say so. The slab is Ni48Si24, with its lowest 32 atoms held, in a cell of 1.05 nm² by 25 Å, with a dipole correction. Its k-mesh is 2×2 shifted for structures and 3×3 for energies, which are extrapolated from a Gaussian smearing of 0.2 eV. Each energy had a search for lower electronic states. rev-vdW-DF2's also tested for a magnet, and the other methods have spin only where it found one. Free molecules and solids were relaxed in rev-vdW-DF2 too, in cells and meshes of their own, and each method has one cutoff for them and the slab. Atoms count as bonded within 1.22 times the sum of their covalent radii plus 0.1 Å, and hollows of different stacking aren't told apart. Wavenumbers are with the slab held still, so by the reduced mass the stretch of a bond to one of its atoms is too low, by up to about half where that atom is much the lighter.", "search": "The learned potential PET-MAD relaxed 112 starts, which were made by docking it at random sites. It then tried 96 changes to the lowest. Another learned potential relaxed 144 more starts. DFT relaxed 5 of the proposed structures.", "known_errors": ["Against 9 binding energies of H, O and small molecules on Ru, Rh and Ir, derived from measurements, the mean absolute error was 0.33 eV (29% of the mean size) in rev-vdW-DF2, 0.49 (43%) in r²SCAN+rVV10, 0.33 (29%) in optB88-vdW and 0.29 (25%) in RPBE. In rev-vdW-DF2, all of them were too strong. RPBE's error is mostly that of NH₃ and two alkanes, which it binds too weakly or not at all. In rev-vdW-DF2, 7 differences between them of over 0.2 eV (0.61 on average) were 25% off, and 100% had the right sign. So rev-vdW-DF2 missed our pass mark (0.2 eV and 25%, with differences under 50% off and 85% right in sign). Trends between faces are barely tested. No measured case had a halogen, a precursor or a large ligand, or was on Mo or a compound.", "A random 75 early fragments were searched again, about three times as hard and from another seed. In rev-vdW-DF2 that found a state over 0.1 eV lower (3% of a mean formation energy) in 6 of them, by at most 0.8 eV. The larger ones among them had had about 50 to 65 starts on PET-MAD, where later ones have 112."], "formation_energy_eV": {"reaction": "5 CH4(g) + H2O(g) + NH3(g) → CH3N(CH3)CH2C(CH2)O* + 7.5 H2(g)", "rev-vdW-DF2": 3.54, "r²SCAN+rVV10": 3.92, "optB88-vdW": 3.43, "RPBE": 6.14, "range": "2.71 eV, 64% of their mean size (0.49 eV without RPBE)", "signs": "agree"}, "in_rev-vdW-DF2": {"bonded": "C to 1 Ni (×2); O to 1 Si; N to 1 Ni", "bonds_to_the_slab_Å": {"C1–Ni(s)": [2.04], "C4–Ni(s)": [2.05], "O5–Si(s)": [1.73], "N9–Ni(s)": [2.03]}, "own_bonds_Å": {"C1–C4": 1.4, "C4–O5": 1.41, "C4–C6": 1.53, "C6–N9": 1.5, "N9–C10": 1.48, "N9–C14": 1.49}, "bader_charge_e": -0.82, "bader_charges_e": {"C1": -0.12, "C4": 0.38, "O5": -1.28, "C6": 0.3, "N9": -0.91, "C10": 0.29, "C14": 0.29}, "work_function_eV": {"clean": 4.95, "with_it": 3.93}, "d_band_centre_of_the_bonded_atoms_when_clean_eV": -1.33, "largest_move_of_a_slab_atom_Å": 0.27, "poses_and_their_eV_above_it_on_the_structures_mesh": [["C to 1 Ni (×2); O to 1 Si; N to 1 Ni", 0.0], ["C to 1 Ni; O to 1 Ni; N to 1 Ni", 0.21], ["C to 1 Ni (×2); O to 1 Ni; N to 1 Ni", 0.25], ["C to 1 Ni; O to 1 Ni; N to 1 Ni", 0.37], ["C to 1 Si; C to 1 Ni; O to 1 Ni; N to 1 Ni", 0.42]], "structure_Å": "C1 0.00 0.00 2.03; H2 0.56 -0.94 2.05; H3 0.39 0.80 2.65; C4 -1.35 -0.03 1.66; O5 -1.88 -1.26 1.21; C6 -2.46 0.83 2.27; H7 -3.41 0.41 1.91; H8 -2.42 0.68 3.37; N9 -2.53 2.31 2.03; C10 -1.35 3.00 2.60; H11 -1.25 2.75 3.67; H12 -0.45 2.71 2.06; H13 -1.49 4.08 2.49; C14 -3.74 2.80 2.74; H15 -3.83 3.88 2.58; H16 -3.67 2.58 3.82; H17 -4.63 2.31 2.33; Ni(s) -0.17 0.51 0.06; Si(s) -1.76 -1.31 -0.51; Ni(s) -2.77 2.78 0.07"}, "run_times": ["a search for a fragment's poses with the learned potential PET-MAD (89 atoms): 745 s on 16 vCPUs (AMD EPYC).", "relaxations with a learned potential, and not DFT (89 atoms): 21 s on one shared H100.", "rev-vdW-DF2 relaxation of a slab, 6 runs (72 to 89 atoms): 23 to 403 s each on 16 vCPUs (AMD EPYC, Intel Xeon).", "rev-vdW-DF2 single point on a slab, with a search for lower electronic states, 3 runs (72 to 89 atoms): 17 to 253 s each on 16 vCPUs (AMD EPYC).", "r²SCAN+rVV10 single point on a slab, with a search for lower electronic states, 2 runs (72 to 89 atoms): 100 to 158 s each on 16 vCPUs (AMD EPYC).", "optB88-vdW single point on a slab, with a search for lower electronic states, 2 runs (72 to 89 atoms): 37 to 59 s each on 16 vCPUs (AMD EPYC, Intel Xeon).", "RPBE single point on a slab, with a search for lower electronic states, 2 runs (72 to 89 atoms): 30 to 80 s each on 16 vCPUs (AMD EPYC, Intel Xeon).", "rev-vdW-DF2 force constants of an adsorbate by finite differences in the DFT code, 3 runs (89 atoms): 462 to 1,718 s each on 16 vCPUs (AMD EPYC, Intel Xeon)."]}